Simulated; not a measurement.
{"formula": "CsYCdTe3", "space_group": "Cmcm", "property": "Bader charges", "method": {"name": "r²SCAN+rVV10, with Bader's analysis of the density", "program": "our DFT code", "known_error": "In our tests on over 100 crystals, our DFT code's and VASP's mean charges of an element differed by 0.01 e in the median, and by about 0.3 e at most, in perchlorates, where our DFT code's match a calculation with all the electrons."}, "notes": ["Sites are numbered by element in the order of the structure's list, and are given only where an element's atoms differ by 0.05 e or more.", "A Bader charge is not an oxidation state: in a salt it's usually smaller, and in an alloy it also counts how the atoms share the space.", "Our own script averages the atoms' charges, and gives any maximum of the density on a bond between two like atoms of a non-metal or metalloid to those atoms.", "The values leave out spin–orbit coupling.", "The remaining notes are on the crystal's structure and ground state.", "The gap in r²SCAN+rVV10 is typically 20 to 30% too narrow, by our tests.", "With spin–orbit coupling a gap in r²SCAN+rVV10 is usually too narrow, so it needn't be nearer the real one than the gap without."], "structure": {"cell": {"a": 4.499, "b": 16.714, "c": 11.791}, "sites": [["Cs", "4c", 0, 0.2514, 0.25], ["Y", "4a", 0, 0, 0], ["Cd", "4c", 0, 0.5411, 0.25], ["Te", "4c", 0, 0.9358, 0.25], ["Te", "8f", 0, 0.3751, 0.5455]], "relaxed_in": "r²SCAN+rVV10", "starting_structure": "a calculated one, made by putting other elements into a structure from the Materials Project or the Crystallography Open Database and relaxing it with the learned potential PET-OMat"}, "values": {"mean_charges_e": {"Cs": 0.79, "Y": 1.88, "Cd": 0.48, "Te": -1.05}, "charges_of_unlike_sites_e": {"Te1": -1.0, "Te2": -1.07}, "mean_basin_volumes_Å3": {"Cs": 39.3, "Y": 16.6, "Cd": 22.2, "Te": 47.9}}, "ground_state": {"method": "r²SCAN+rVV10", "program": "our DFT code", "energy_above_hull_meV_per_atom": 0, "magnetic_order": "none"}, "run_times": {"this_property": ["Our DFT code, r²SCAN+rVV10 single point with Bader charges (12 atoms, 120 k-points): 17 s on 16 vCPUs (Intel Xeon)."]}}